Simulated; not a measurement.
{"formula": "SrFe2As2", "space_group": "I4/mmm", "property": "the optical frequencies, with the atoms that move in each", "method": {"name": "lattice dynamics at Γ, starting from the crystal as relaxed in r²SCANh", "program": "our DFT code", "run_in": "r²SCANh", "as_run": ["Our DFT code calculated the vibrations at Γ from displacements in r²SCANh, for the relaxed crystal, in its magnetic order and averaged over that order's domains. The force constants come from a coarser k-mesh than usual, on which soft polar vibrations come out too soft."], "in_general": "The harmonic frequencies at the zone centre of the primitive cell are calculated in the ground state's own method and magnetic order, for a metal or an insulator. They leave out the longitudinal shift, anharmonicity and the rest of the zone, so they can't show that a crystal is stable. Against 15 or more crystals' measurements, r²SCAN's and HSE06's highest frequency was typically 2 or 3% off, more if soft. Our DFT code gives the force constants, or VASP the forces on displaced atoms, from which our own scripts take them. The scripts impose the crystal's symmetry and the acoustic sum rule, and find the modes."}, "notes": ["Our DFT code calculated the vibrations at Γ from displacements in r²SCANh, for the relaxed crystal, in its magnetic order and averaged over that order's domains. The force constants come from a coarser k-mesh than usual, on which soft polar vibrations come out too soft."], "structure": {"cell": {"a": 3.983, "c": 12.918}, "sites": [["Sr", "2a", 0, 0, 0], ["Fe", "4d", 0, 0.5, 0.25], ["As", "4e", 0, 0, 0.3623]], "relaxed_in": "r²SCANh", "starting_structure": "a measured one from the Crystallography Open Database"}, "values": {"lowest_optical_vibration_at_Γ_in_cm⁻¹": 89, "highest_vibration_at_Γ_without_the_longitudinal_shift_in_cm⁻¹": 253}, "notes_on_the_results": {"notes": ["Optical vibrations at Γ in cm⁻¹, each with the element that has the largest share of its kinetic energy: 89 (×2, 74% Sr), 98 (74% Sr), 119 (×2, 71% As), 195 (100% Fe), 198 (100% As), 221 (×2, 53% Fe), 249 (×2, 71% Fe), 253 (61% Fe).", "Each element's frequency in cm⁻¹, if one of its atoms moved in every primitive cell, all in step, with the other atoms held, as a root mean square over sites and directions: Sr 81, Fe 195 and As 168. That leaves out the forces between an atom and its own copies, the nearest 4.0 Å away, so an atom that moved alone could be far faster. The root mean square of all the frequencies at Γ, with the three acoustic ones as zero, is 167 cm⁻¹."]}, "run_times": {"this_calculation": ["Our DFT code, r²SCANh finite-difference Γ-point phonons with their ground state (10 atoms, 3×3×3 k-mesh, spin-polarised): 9.0 min on 32 vCPUs (AMD EPYC)."]}}